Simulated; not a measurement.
{"material": "Pmn2₁ TaIrTe₄(001) on Pmmn Cu₃Sn(021)", "family": "joints between two conductors", "design": {"substrate": "Cu3Sn", "film": "TaIrTe4", "fit": 1}, "method": "One abrupt interface between two stoichiometric slabs in vacuum, at 0 K, with the film strained to the substrate. Indices are on the axes of each space group's standard setting. Each crystal was relaxed beforehand in r²SCAN+rVV10 in VASP. The learned potential PET-MAD ranked its faces and endings, and with D3 chose the arrangement, and but for magnetic metals and some other magnets set the film's thinning and inner displacements and each slab's far face, which DFT holds as they are. r²SCAN+rVV10 in our DFT code (PAW, 480 eV, dipole correction) relaxed up to 6 Å on each side of the interface, and the same atoms of each slab alone, for up to three pairs of endings. The values are those of the pair with the highest work of separation less the cost of its two cuts, which is the potential's less what the bare slabs gain in DFT.", "check_against_measurements": {"summary": "The works were compared with published values for 30 pairs. The 6 pairs of solid elements, whose values rest on estimated surface energies, were 0.27 J/m² off (root mean square), but the 24 of a metal on a carbide, nitride or boride, mostly measured as liquid drops and then raised by 28% (the median by which the solid metals' calculated surface energies exceed their liquids' measured surface tensions), were 1.3 J/m² too high on average, and their differences hardly beat predicting none (1.15 against 1.26 J/m²). The work functions of 41 faces, nearly all of elements, were 0.31 eV off, and 0.11 eV too low on average. Works between other compounds, and the distance, are unchecked. About a fifth of the library was added after this comparison: most of its magnets, ordered alloys and semimetals, every crystal of over 24 atoms, and those with Pr, Nd or a noble gas.", "properties": {"work of separation": {"bar": "missed, with an error in a change of 1.18 J/m², against a bar of 0.45 and 1.44 for predicting no change", "least_change_taken_as_resolved": "1.45 J/m²"}, "contact potential": {"bar": "missed, with an error in a change of 0.41 eV, against a bar of 0.30 and 0.82 for predicting no change", "least_change_taken_as_resolved": "0.45 eV"}}}, "warnings": ["Nothing tests how far the two crystals would react in time, or whether this interface could be grown. Other faces, endings or oxygen contents can give very different values."], "caution": "Some of these results are doubtful; see the notes after them.", "substrate": {"formula": "Cu3Sn", "space_group": "Pmmn", "lattice_lengths_A": [4.282, 5.459, 4.757], "face": "(021)", "cells_in_the_ending": 1, "outer_planes_before_relaxing": "Cu₃Sn, Cu₃Sn at 0.9 Å, Cu₃Sn at 2.4 Å", "on_the_relaxed_bare_face": "each element's outermost atom lies at a depth of 0.0 Å for Sn and 0.2 Å for Cu", "bare_work_function_eV": 4.52}, "film": {"formula": "TaIrTe4", "space_group": "Pmn2_1", "lattice_lengths_A": [3.817, 12.539, 13.399], "face": "(001)", "cells_in_the_ending": 1, "outer_planes_before_relaxing": "Te₂, Te₂ at 0.6 Å, Ta₂Ir₂ at 2.0 Å", "on_the_relaxed_bare_face": "each element's outermost atom lies at a depth of 0.0 Å for Te, 1.9 Å for Ta and 1.9 Å for Ir", "note": "The lattice lengths are the unstrained crystal's, and the bare levels the strained film's.", "bare_work_function_eV": 4.63}, "fit": "3 cells of TaIrTe₄(001) on 3 of Cu₃Sn(021), with [100] along [01-2], in 140.9 Å² and 192 atoms; the film is strained by +2.5% and −4.2% in the plane and +1.9% along its normal", "values": {"work_of_separation_J_per_m2": 0.66, "shortest_distance_across_A": 2.56, "contact_potential_eV": 0.11}, "standard_errors": {}, "definitions": {"work_of_separation_J_per_m2": "The energy to part the interface into two relaxed slabs, with the film still strained.", "shortest_distance_across_A": "The shortest distance between an atom of the substrate and one of the film.", "contact_potential_eV": "The film's work function less the substrate's, on the bare faces that join."}, "search": ["the learned potential PET-MAD, with D3's dispersion, relaxed 32 placings, and has a work of separation of 0.90 J/m² for this one", "Cu₃Sn ends, before relaxing and in one cell of its face, in Cu₃Sn, Cu₃Sn at 0.9 Å, Cu₃Sn at 2.4 Å", "TaIrTe₄ ends, before relaxing and in one cell of its face, in Te₂, Te₂ at 0.6 Å, Ta₂Ir₂ at 2.0 Å"], "other_endings": [], "bonding": "shortest distance across 2.56 Å (Te–Cu, the film's atom first); contacts within 1.17 times their covalent radii and 0.7 Å of both atoms' shortest: Te–Cu 7.1 per nm² at 2.56–3.15 Å, Te–Sn 0.7 per nm² at 2.94 Å", "structure": {"cell_A": [[0.0, 10.968, 0.0], [-12.846, 0.0, 0.0], [0.0, 0.0, 38.4]], "symbols": "Cu Cu Sn Cu Cu Sn Cu Cu Cu Cu Sn Cu Cu Sn Cu Cu Cu Cu Sn Cu Cu Sn Cu Cu Cu Cu Sn Cu Cu Sn Cu Cu Cu Cu Sn Cu Cu Sn Cu Cu Cu Cu Sn Cu Cu Sn Cu Cu Cu Cu Sn Cu Cu Sn Cu Cu Cu Cu Sn Cu Cu Sn Cu Cu Cu Cu Sn Cu Cu Sn Cu Cu Cu Cu Sn Cu Cu Sn Cu Cu Cu Cu Sn Cu Cu Sn Cu Cu Cu Cu Sn Cu Cu Sn Cu Cu Cu Cu Sn Cu Cu Sn Cu Cu Cu Cu Sn Cu Cu Sn Cu Cu Cu Cu Sn Cu Cu Sn Cu Cu Te Te Te Te Ta Ir Ir Ta Te Te Te Te Te Te Te Te Ta Ir Ir Ta Te Te Te Te Te Te Te Te Ta Ir Ir Ta Te Te Te Te Te Te Te Te Ta Ir Ir Ta Te Te Te Te Te Te Te Te Ta Ir Ir Ta Te Te Te Te Te Te Te Te Ta Ir Ir Ta Te Te Te Te", "substrate_atoms": 120, "positions_from_the_learned_potential_A": [[-8.57, 10.46, 7.86], [-8.57, 7.54, 7.95], [-8.57, 4.82, 7.6], [-8.57, 2.13, 7.94], [-6.43, 0.82, 8.44], [-6.43, 9.0, 8.16], [-6.43, 6.27, 8.46], [-6.43, 3.38, 8.5], [-8.57, 6.27, 10.03], [-8.57, 3.5, 10.11], [-8.57, 0.73, 10.14], [-8.57, 8.93, 10.09], [-6.42, 7.66, 10.7], [-6.42, 4.89, 10.79], [-6.43, 2.19, 10.82], [-6.42, 10.16, 10.82], [-8.56, 2.24, 12.35], [-8.56, 10.27, 12.39], [-8.56, 7.55, 12.39], [-8.56, 4.8, 12.41], [-6.43, 3.5, 13.13], [-6.42, 0.71, 13.11], [-6.42, 8.97, 13.13], [-6.43, 6.12, 13.2], [-8.55, 9.05, 14.67], [-8.56, 6.18, 14.74], [-8.6, 3.44, 14.75], [-8.56, 0.64, 14.75], [-6.4, 10.3, 15.49], [-6.38, 7.59, 15.52], [-6.45, 4.9, 15.39], [-6.45, 1.92, 15.46], [-8.59, 4.93, 17.01], [-8.59, 2.02, 17.02], [-8.61, 10.26, 17.16], [-8.56, 7.49, 17.1], [-6.46, 6.17, 17.73], [-6.34, 3.46, 17.64], [-6.47, 0.72, 17.68], [-6.44, 8.84, 17.82], [-4.29, 10.46, 7.86], [-4.29, 7.54, 7.95], [-4.29, 4.82, 7.6], [-4.28, 2.13, 7.94], [-2.14, 0.82, 8.44], [-2.15, 9.0, 8.16], [-2.14, 6.27, 8.46], [-2.14, 3.38, 8.5], [-4.28, 6.27, 10.03], [-4.28, 3.5, 10.11], [-4.28, 0.73, 10.14], [-4.28, 8.93, 10.09], [-2.14, 7.66, 10.7], [-2.14, 4.89, 10.79], [-2.14, 2.19, 10.82], [-2.14, 10.16, 10.82], [-4.28, 2.24, 12.35], [-4.28, 10.27, 12.39], [-4.28, 7.55, 12.39], [-4.28, 4.8, 12.41], [-2.14, 3.49, 13.13], [-2.14, 0.72, 13.11], [-2.15, 8.98, 13.13], [-2.13, 6.1, 13.21], [-4.27, 9.07, 14.7], [-4.28, 6.17, 14.67], [-4.29, 3.44, 14.77], [-4.28, 0.61, 14.74], [-2.16, 10.32, 15.49], [-2.17, 7.58, 15.52], [-2.13, 4.87, 15.42], [-2.12, 1.96, 15.48], [-4.3, 5.1, 16.95], [-4.3, 1.86, 16.95], [-4.26, 10.24, 17.37], [-4.27, 7.54, 17.35], [-2.13, 6.16, 17.75], [-2.34, 3.47, 17.72], [-2.09, 0.76, 17.68], [-2.09, 8.83, 17.82], [-0.01, 10.46, 7.86], [-0.0, 7.54, 7.95], [-0.01, 4.82, 7.6], [-0.0, 2.13, 7.94], [-10.71, 0.82, 8.44], [-10.71, 9.0, 8.16], [-10.71, 6.27, 8.46], [-10.71, 3.38, 8.5], [-0.0, 6.27, 10.03], [-0.0, 3.5, 10.11], [-0.0, 0.73, 10.14], [-0.0, 8.93, 10.09], [-10.71, 7.66, 10.7], [-10.7, 4.89, 10.79], [-10.71, 2.19, 10.82], [-10.71, 10.16, 10.82], [-0.0, 2.24, 12.35], [0.0, 10.27, 12.39], [0.0, 7.55, 12.39], [0.0, 4.8, 12.41], [-10.71, 3.51, 13.11], [-10.71, 0.75, 13.11], [-10.71, 8.98, 13.11], [-10.71, 6.1, 13.23], [-0.01, 9.07, 14.66], [-0.0, 6.15, 14.76], [-12.81, 3.44, 14.76], [-0.0, 0.67, 14.76], [-10.7, 10.32, 15.39], [-10.71, 7.62, 15.5], [-10.71, 4.91, 15.49], [-10.71, 1.88, 15.61], [-12.82, 4.89, 17.08], [-12.82, 2.08, 17.09], [-12.78, 10.27, 17.11], [-12.84, 7.46, 17.09], [-10.69, 6.21, 17.81], [-10.67, 3.47, 17.91], [-10.7, 0.67, 17.87], [-10.71, 8.77, 17.95], [-3.53, 1.65, 30.8], [-9.78, 1.66, 30.78], [-0.26, 3.48, 30.33], [-6.67, 3.48, 30.23], [-2.84, 3.48, 28.88], [-9.05, 3.48, 28.92], [-5.36, 1.65, 28.81], [-11.56, 1.65, 28.8], [-7.74, 1.65, 27.54], [-1.29, 1.65, 27.36], [-4.66, 3.48, 26.95], [-10.85, 3.48, 26.89], [-8.31, 3.5, 23.95], [-2.08, 3.49, 23.99], [-11.6, 1.64, 23.55], [-5.2, 1.67, 23.43], [-9.01, 1.53, 22.13], [-2.79, 1.65, 22.16], [-6.47, 3.47, 21.96], [-0.31, 3.49, 22.02], [-4.07, 3.47, 20.72], [-10.56, 3.48, 20.8], [-7.18, 1.57, 20.19], [-1.0, 1.6, 20.13], [-3.53, 8.97, 30.8], [-9.78, 8.97, 30.78], [-0.26, 10.79, 30.33], [-6.67, 10.79, 30.23], [-2.84, 10.79, 28.88], [-9.05, 10.8, 28.92], [-5.36, 8.96, 28.81], [-11.56, 8.96, 28.8], [-7.74, 8.97, 27.54], [-1.29, 8.96, 27.36], [-4.66, 10.79, 26.95], [-10.85, 10.79, 26.89], [-8.3, 10.76, 24.08], [-2.08, 10.8, 24.02], [-11.58, 8.96, 23.55], [-5.17, 8.95, 23.49], [-9.05, 8.96, 22.1], [-2.8, 8.95, 22.19], [-6.5, 10.76, 22.08], [-0.29, 10.76, 22.06], [-4.11, 10.78, 20.8], [-10.6, 10.82, 20.53], [-7.17, 8.95, 20.25], [-1.05, 8.95, 20.16], [-3.53, 5.31, 30.8], [-9.78, 5.31, 30.78], [-0.26, 7.14, 30.33], [-6.67, 7.14, 30.23], [-2.84, 7.14, 28.88], [-9.05, 7.14, 28.92], [-5.36, 5.31, 28.81], [-11.56, 5.31, 28.8], [-7.74, 5.31, 27.54], [-1.29, 5.31, 27.36], [-4.66, 7.14, 26.95], [-10.85, 7.13, 26.89], [-8.29, 7.17, 24.07], [-2.08, 7.11, 24.01], [-11.58, 5.33, 23.54], [-5.18, 5.28, 23.41], [-9.02, 5.45, 22.11], [-2.78, 5.31, 22.12], [-6.5, 7.14, 22.06], [-0.28, 7.15, 22.05], [-4.11, 7.14, 20.73], [-10.6, 7.16, 20.46], [-7.2, 5.37, 20.17], [-0.96, 5.36, 20.1]], "relaxed_positions_A": [[-8.57, 10.46, 7.86], [-8.57, 7.54, 7.95], [-8.57, 4.82, 7.6], [-8.57, 2.13, 7.94], [-6.43, 0.82, 8.44], [-6.43, 9.0, 8.16], [-6.43, 6.27, 8.46], [-6.43, 3.38, 8.5], [-8.57, 6.27, 10.03], [-8.57, 3.5, 10.11], [-8.57, 0.73, 10.14], [-8.57, 8.93, 10.09], [-6.42, 7.66, 10.7], [-6.42, 4.89, 10.79], [-6.43, 2.19, 10.82], [-6.42, 10.16, 10.82], [-8.56, 2.24, 12.35], [-8.56, 10.27, 12.39], [-8.56, 7.55, 12.39], [-8.56, 4.8, 12.41], [-6.41, 3.5, 13.11], [-6.42, 0.71, 13.14], [-6.43, 8.98, 13.13], [-6.44, 6.11, 13.22], [-8.54, 9.03, 14.71], [-8.53, 6.18, 14.76], [-8.56, 3.4, 14.78], [-8.55, 0.59, 14.81], [-6.39, 10.24, 15.53], [-6.27, 7.57, 15.66], [-6.44, 4.91, 15.44], [-6.45, 1.85, 15.56], [-8.58, 4.91, 17.03], [-8.58, 2.01, 17.09], [-8.6, 10.24, 17.23], [-8.55, 7.47, 17.11], [-6.48, 6.16, 17.88], [-6.27, 3.47, 17.69], [-6.46, 0.69, 17.77], [-6.47, 8.79, 17.98], [-4.29, 10.46, 7.86], [-4.29, 7.54, 7.95], [-4.29, 4.82, 7.6], [-4.28, 2.13, 7.94], [-2.14, 0.82, 8.44], [-2.15, 9.0, 8.16], [-2.14, 6.27, 8.46], [-2.14, 3.38, 8.5], [-4.28, 6.27, 10.03], [-4.28, 3.5, 10.11], [-4.28, 0.73, 10.14], [-4.28, 8.93, 10.09], [-2.14, 7.66, 10.7], [-2.14, 4.89, 10.79], [-2.14, 2.19, 10.82], [-2.14, 10.16, 10.82], [-4.28, 2.24, 12.35], [-4.28, 10.27, 12.39], [-4.28, 7.55, 12.39], [-4.28, 4.8, 12.41], [-2.15, 3.49, 13.12], [-2.14, 0.71, 13.14], [-2.13, 8.97, 13.13], [-2.13, 6.11, 13.21], [-4.27, 9.07, 14.68], [-4.28, 6.11, 14.63], [-4.29, 3.4, 14.86], [-4.28, 0.58, 14.8], [-2.16, 10.26, 15.53], [-2.28, 7.56, 15.64], [-2.12, 4.9, 15.41], [-2.11, 1.89, 15.53], [-4.29, 5.24, 16.97], [-4.29, 1.78, 17.02], [-4.27, 10.15, 17.45], [-4.25, 7.47, 18.15], [-2.06, 6.14, 17.84], [-2.32, 3.47, 17.68], [-2.09, 0.72, 17.73], [-2.05, 8.79, 17.94], [-0.01, 10.46, 7.86], [-0.0, 7.54, 7.95], [-0.01, 4.82, 7.6], [-0.0, 2.13, 7.94], [-10.71, 0.82, 8.44], [-10.71, 9.0, 8.16], [-10.71, 6.27, 8.46], [-10.71, 3.38, 8.5], [-0.0, 6.27, 10.03], [-0.0, 3.5, 10.11], [-0.0, 0.73, 10.14], [-0.0, 8.93, 10.09], [-10.71, 7.66, 10.7], [-10.7, 4.89, 10.79], [-10.71, 2.19, 10.82], [-10.71, 10.16, 10.82], [-0.0, 2.24, 12.35], [0.0, 10.27, 12.39], [0.0, 7.55, 12.39], [0.0, 4.8, 12.41], [-10.7, 3.5, 13.09], [-10.7, 0.74, 13.16], [-10.7, 8.98, 13.11], [-10.7, 6.08, 13.24], [-0.01, 9.03, 14.71], [-0.02, 6.17, 14.75], [-12.83, 3.41, 14.78], [-0.0, 0.61, 14.8], [-10.69, 10.31, 15.45], [-10.7, 7.58, 15.52], [-10.69, 4.86, 15.47], [-10.7, 1.88, 15.67], [-12.8, 4.89, 17.04], [-12.8, 2.04, 17.11], [-12.78, 10.26, 17.2], [-12.84, 7.46, 17.07], [-10.69, 6.21, 17.83], [-10.67, 3.48, 17.95], [-10.69, 0.68, 17.95], [-10.7, 8.74, 17.9], [-3.66, 1.69, 31.02], [-9.91, 1.69, 30.99], [-0.39, 3.52, 30.54], [-6.8, 3.52, 30.45], [-2.97, 3.52, 29.09], [-9.18, 3.52, 29.14], [-5.49, 1.69, 29.02], [-11.69, 1.69, 29.02], [-7.87, 1.69, 27.75], [-1.42, 1.69, 27.58], [-4.79, 3.52, 27.16], [-10.98, 3.52, 27.1], [-8.36, 3.55, 24.19], [-2.15, 3.55, 24.16], [-11.68, 1.71, 23.7], [-5.28, 1.72, 23.63], [-9.08, 1.68, 22.31], [-2.9, 1.71, 22.34], [-6.56, 3.53, 22.19], [-0.42, 3.53, 22.15], [-4.19, 3.52, 20.92], [-10.67, 3.53, 20.89], [-7.27, 1.64, 20.36], [-1.17, 1.65, 20.28], [-3.66, 9.0, 31.02], [-9.91, 9.01, 30.99], [-0.39, 10.83, 30.54], [-6.8, 10.83, 30.45], [-2.97, 10.83, 29.09], [-9.18, 10.83, 29.14], [-5.49, 9.0, 29.02], [-11.69, 9.0, 29.02], [-7.87, 9.01, 27.75], [-1.42, 9.0, 27.58], [-4.79, 10.83, 27.16], [-10.98, 10.83, 27.1], [-8.41, 10.82, 24.23], [-2.15, 10.85, 24.19], [-11.66, 9.02, 23.68], [-5.28, 9.0, 23.67], [-9.14, 9.03, 22.25], [-2.9, 9.01, 22.36], [-6.58, 10.83, 22.27], [-0.39, 10.85, 22.21], [-4.21, 10.84, 20.99], [-10.67, 10.91, 20.7], [-7.25, 9.0, 20.41], [-1.15, 9.0, 20.35], [-3.66, 5.35, 31.02], [-9.91, 5.35, 30.99], [-0.39, 7.18, 30.54], [-6.8, 7.18, 30.45], [-2.97, 7.18, 29.09], [-9.18, 7.18, 29.14], [-5.49, 5.35, 29.02], [-11.69, 5.34, 29.02], [-7.87, 5.35, 27.75], [-1.42, 5.34, 27.58], [-4.79, 7.18, 27.16], [-10.98, 7.17, 27.1], [-8.41, 7.22, 24.2], [-2.15, 7.17, 24.18], [-11.66, 5.35, 23.68], [-5.27, 5.35, 23.61], [-9.1, 5.39, 22.28], [-2.89, 5.36, 22.3], [-6.59, 7.18, 22.25], [-0.37, 7.17, 22.21], [-4.22, 7.2, 20.92], [-10.66, 7.18, 20.64], [-7.29, 5.41, 20.34], [-1.11, 5.41, 20.26]], "largest_force_eV_per_A": 0.062}, "notes_on_the_results": {"warnings": ["TaIrTe₄ has few states at its Fermi level, which its faces, strain or doping can therefore move, and it's calculated without spin–orbit coupling."]}, "run_times": ["structure search with the learned potential PET-MAD and D3 (192 atoms): 335 s on 16 vCPUs (AMD EPYC).", "r²SCAN+rVV10 relaxation of a slab in our DFT code, 3 runs (72 to 192 atoms): 172 to 3,307 s each on 16 vCPUs (Intel Xeon).", "r²SCAN+rVV10 single point of a slab in our DFT code (192 atoms): 531 s on 60 vCPUs (AMD EPYC).", "r²SCAN+rVV10 single point of a slab in our DFT code, 2 runs (72 to 120 atoms): 161 to 283 s each on 16 vCPUs (Intel Xeon)."]}